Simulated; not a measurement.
{"formula": "Ba3Ac2PuN6", "space_group": "C2/m", "property": "band gap", "method": {"name": "HSE06, without phonons or spin–orbit coupling", "program": "dft", "known_error": "We have no test on such magnets, and in our tests on four magnetic dioxides of actinides HSE06 missed the measured gap by 0.3 eV on average."}, "notes": ["Spin–orbit coupling, which is left out, splits a partly filled f shell, and may change this gap markedly.", "Coordinates of k are in the reciprocal axes of the conventional cell.", "The remaining notes are on the crystal's structure and ground state.", "A partly filled 5f shell has several states in r²SCAN, and a calculation can end in one that is up to 0.1 eV per atom above the lowest, with another gap and another ranking of the magnetic orders.", "r²SCAN puts the filled 5f levels of plutonium too high and the empty ones too low, so the real gap may be much wider than r²SCAN's.", "r²SCAN can choose the wrong magnetic order, or give one to a crystal that really has none."], "caution": "The crystal's structure or ground state is in some doubt; see the notes after the results.", "structure": {"cell": {"a": 6.64, "b": 11.354, "c": 6.768, "beta": 108.58}, "sites": [["Ba", "2a", 0, 0, 0], ["Ba", "4g", 0, 0.3403, 0], ["Ac", "4h", 0, 0.1633, 0.5], ["Pu", "2d", 0, 0.5, 0.5], ["N", "4i", 0.2599, 0, 0.7316], ["N", "8j", 0.1977, 0.3655, 0.6825]], "relaxed_in": "r²SCAN", "starting_structure": "a calculated one from the Alexandria database"}, "values": {"band_gap_eV": 1.0, "gap_type": "direct", "valence_top_at": "zone-boundary point k = (0.5, 0.5, −0.5)", "conduction_bottom_at": "zone-boundary point k = (0.5, 0.5, −0.5)", "least_direct_gap_eV": 1.0, "band_gap_with_spin_orbit_eV": null}, "ground_state": {"method": "r²SCAN", "program": "dft", "energy_above_hull_meV_per_atom": 34, "band_gap_eV": 0.25, "band_gap_with_spin_orbit_eV": 0.21, "magnetic_order": "ferromagnetic", "kind_of_order_is_decided_in_this_method": false}, "notes_on_the_results": {"notes": ["Both edges belong to the majority spin.", "HSE06 with spin–orbit coupling isn't set up here for magnets. The change that the coupling makes in r²SCAN would leave a gap of 0.96 eV, but what it does to this partly filled shell there needn't hold in HSE06.", "The remaining notes are on the crystal's structure and ground state.", "The ground state's moments on plutonium are the spins alone, without the orbital moments that spin–orbit coupling brings. The real moments on plutonium, and their order, may be quite different, or they may vanish.", "The magnetic order is undecided, since the lowest states are too close to rank with confidence.", "The gap depends on the order: in r²SCAN and on the same k-points, another state, with opposed spins and no net moment, has a gap that is 0.13 eV wider."]}, "run_times": {"this_property": ["HSE06 single point with band energies (12 atoms, 30 k-points, bands at 7 k-points, spin-polarised): 11 min on 16 vCPUs (Intel Xeon).", "PBEsol+U single point, 6 runs (12 atoms, 18 k-points, spin-polarised): 23 to 43 s each on 4 vCPUs (Intel Xeon), summing to 3.4 min.", "PBEsol+U search for the lowest filling of the orbitals (12 atoms, 18 k-points, spin-polarised, light settings): 30 s on 4 vCPUs (Intel Xeon).", "HSE06 single point (12 atoms, 30 k-points, spin-polarised): 5.3 min on 16 vCPUs (Intel Xeon).", "Together these used 4.7 vCPU-hours."]}}